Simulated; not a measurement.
{"material": "amorphous Al₀.₅Ga₀.₅O₀.₉₁N₀.₃₉ on monolayer WS₂", "family": "amorphous insulators on monolayer channels", "design": {"channel": "WS2", "host": "Al", "guest": "Ga", "share": 0.5, "nitrogen": 0.3}, "what": "band alignment of amorphous Al₀.₅Ga₀.₅O₀.₉₁N₀.₃₉ and monolayer WS₂, as the mean of 16 stacks", "method": "A stack is periodic, with one perfect trigonal prismatic sheet of 12 formula units between the two faces of a film of the insulator. The film was melted and quenched alone by the learned potential PET-MAD, with every mass set to 25 u, and four hydrogens on each face, which extra anions balance (two H₂O in an oxide). Restraints kept it within 21 Å, the anions apart, and each hydrogen on an anion near its face. That potential, with D3's dispersion, laid the sheet on the film and set the stack's height. Then r²SCAN+rVV10 relaxed its atoms for up to about eight steps at Γ, and r²SCAN at one other k-point lined up the sheet and the film's middle by the potentials at their atoms. The insulator's edges are medians over 6 cells of the glass alone, which PET-MAD quenched and r²SCAN relaxed. They are from PBE0 with 1/ε∞ of exact exchange, in one snapshot of PET-MAD's zero-point and 300 K vibrations. The sheet is cut from the 2H crystal, as r²SCAN+rVV10 relaxes that. Its edges are the free sheet's in HSE06, each moved as spin–orbit coupling moves r²SCAN's. The code is our DFT code, but for the crystal, the spin–orbit shifts and the glass's ε∞, which are VASP's. The optical permittivity is from r²SCAN in VASP.", "check_against_measurements": {"summary": "This method failed its check, against 20 barriers for holes by photoemission on MoS₂ and WS₂ of one or more layers. A change of insulator was 1.31 eV off (root mean square), where 0.5 was allowed and predicting no change gives 1.28. The values were 1.0 eV off, and the worst, one each of TiO₂ and ZnO, 2.5 eV. Three changes of channel on silica were 0.95 eV off, against 0.57. Six conduction edges by internal photoemission were from 0.4 eV too low to 1.4 eV too high. These figures are from before hydrogen was tethered to the anions in the melt. The channel's gap, which the barrier for electrons subtracts, is unchecked, as are the density, the permittivity and the bonds.", "properties": {}}, "caveats": ["The barriers rest on the dipoles of the film's faces, which the potential and the assumed amount of hydrogen set, and the standard errors leave that out. The potential feels no long-range field, and nothing keeps a film unpolarised. So a stack's barriers are for the film's middle, between faces whose own can differ by 2 eV. An insulator that is grown on a sheet may meet it quite differently, and its screening of the sheet's gap isn't included.", "A stack has a gap if r²SCAN gives it over 0.3 eV at its one k-point. The others are averaged in, and the mean is unsound if they are the majority.", "By our own rule, a cell is partly crystallised if its cations' strongest Bragg peak is over half a perfect crystal's. Glassy ones have 0.15 to 0.4 of it, and some lie between.", "The hybrid's gaps of these glasses can miss those of real films by about 2 eV either way. Silica's is 9.9 eV against a measured 8.9 (Afanas'ev and Stesmans, 2000).", "The quick quench leaves defects in some films, such as molecules of water, or silicon with under four anions."], "against_photoemission": "This very pair wasn't compared. In the check's Al₂O₃ on monolayer WS₂, the barrier for holes is 0.32 eV above one group's measured value. Nitrogen moves the valence edge, and this design may miss by another amount.", "percent_of_stacks_with_a_gap": 100.0, "channel_gap_ev": 2.09, "values": {"electron_barrier_ev": 0.538, "hole_barrier_ev": 1.65, "insulator_gap_ev": 4.278, "density_g_cm3": 3.972, "optical_permittivity": 3.515}, "standard_errors_of_sampling": {"electron_barrier_ev": 0.104, "hole_barrier_ev": 0.15, "insulator_gap_ev": 0.129, "density_g_cm3": 0.072, "optical_permittivity": 0.062}, "standard_deviation_between_stacks_ev": 0.322, "with_the_glass_edges_from": {"r2scan": {"electron_barrier_ev": -0.119, "hole_barrier_ev": 0.341}, "hse06": {"electron_barrier_ev": 0.173, "hole_barrier_ev": 0.972}, "dielectric_dependent_pbe0_at_rest": {"electron_barrier_ev": 0.616, "hole_barrier_ev": 1.632}}, "partly_crystallised_but_counted_with_the_rest": {"stacks": "0 of 16", "cells_of_the_glass": "0 of 6"}, "estimate_for_four_sheets": {"how": "No such stack was calculated. Four free sheets' edges are placed by the potentials at their outermost sheet's atoms, in the monolayer's line-up. They are from a 6×6 k-mesh, which can widen the gap by about 0.1 eV.", "electron_barrier_ev": 0.573, "hole_barrier_ev": 2.031, "channel_gap_ev": 1.674}, "definitions": "The barrier for holes is the channel's valence edge less the insulator's, and that for electrons is the insulator's conduction edge less the channel's. By our own rule, the glass's valence edge passes over one filled level for every 20 anions, which in oxides usually puts it 0.2 to 0.7 eV under the highest, and with nitrogen can put it further. Its conduction edge passes over up to as many empty levels that are spread over fewer than ten atoms.", "run_times": ["r²SCAN and HSE06 on the channel in our DFT code, 2 runs (3 to 12 atoms): 22 to 28 s each on 16 vCPUs (AMD EPYC, Intel Xeon).", "melt, quench and vibrations of the glass with PET-MAD, 6 runs (129 atoms): 1,003 to 2,839 s each on 4 vCPUs (AMD EPYC, Intel Xeon).", "r²SCAN relaxation of the glass in our DFT code, 6 runs (129 atoms): 113 to 293 s each on 16 vCPUs (AMD EPYC, Intel Xeon).", "levels of the glass in our DFT code, once with HSE06 and twice with dielectric-dependent PBE0, 6 runs (129 atoms): 234 to 451 s each on 16 vCPUs (AMD EPYC).", "melt and quench of the film with PET-MAD, 16 runs (154 atoms): 1,710 to 3,673 s each on 4 vCPUs (AMD EPYC, Intel Xeon).", "relaxation of the sheet on the film with PET-MAD and D3, 16 runs (190 atoms): 431 to 1,202 s each on 4 vCPUs (AMD EPYC, Intel Xeon).", "r²SCAN+rVV10 relaxation of the stack in our DFT code, 16 runs (190 atoms): 59 to 179 s each on 16 vCPUs (AMD EPYC, Intel Xeon)."]}